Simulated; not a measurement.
{"formula": "CaAg3In2", "space_group": "P6_3/mmc", "property": "optical response and colour of a metal", "method": {"name": "r²SCAN", "program": "dft", "known_error": "In our tests on 21 metals, its reflectance near 633 nm missed the measured one by 4 percentage points in the median, but by 19 to 28 in copper, TiN and AuAl₂, and in an earlier test by 38 in VN."}, "notes": ["The spectrum is that of independent particles, without local fields or spin–orbit coupling. The free electrons' damping isn't calculated, but taken as 0.1 eV. The transitions between bands are smeared by 0.1 eV, and their lifetimes, which would smooth peaks and dips, are left out.", "A reflectance is a flat surface's at normal incidence, and the colour is that of its mirror reflection in daylight. They and ε are means over polarisations. The film is free-standing and has that mean ε, and the sunlight is AM1.5G. The sphere is far smaller than the wavelength, and a value for a range is a mean over photon energy. The dip is the lowest clear local minimum from 390 to 750 nm, and its place is only rough.", "r²SCAN puts the filled d bands of Ag too high, so any transitions from them begin too low, in a true metal by some tenths of an eV.", "The lowest plasmon is taken as the first energy at which ε₁ rises through zero with an ε₂ under 2, or under 5 if that zero is sharp. The strongest peak of energy loss can lie far higher. Over 8 eV ε₁ often grazes zero, so the plasmon can be many eV wide, and another zero could have counted. Its energy hasn't been tested against measurement."], "values": {"unscreened_plasma_energy_of_free_electrons_eV": 5.81, "least_unscreened_plasma_energy_over_polarisations_eV": 5.44, "polarisation_of_plasmon_and_onset": "none, as they are those of the mean ε", "lowest_plasmon_eV": 10.02, "interband_onset_eV": null, "reflectance_percent": {"450 nm": 73, "550 nm": 71, "633 nm": 66, "650 nm": 66}, "permittivity_at_633_nm": {"ε1": -11, "ε2": 23}, "dip_in_reflectance": {"wavelength_nm": 630, "reflectance_percent": 66}, "interband_ε2": {"0.5 eV": 82, "0.75 eV": 32, "1 eV": 22, "1.25 eV": 28, "1.5 eV": 25, "2 eV": 22, "3 eV": 6.9, "5 eV": 3.7}, "plasmonic_quality_−ε1/ε2_at_633_nm": 0.48, "colour_CIELAB": {"L*": 87, "a*": -1, "b*": -3, "C*": 3}, "sunlight_absorbed_by_an_opaque_piece_percent": 28, "daylight_through_a_10_nm_film_percent": 19, "width_of_hyperbolic_range_eV": 0.0, "absorption_of_a_small_sphere_in_water_um2_per_um3": {"400 to 700 nm": 13, "700 to 1350 nm": 4.6}, "mean_interband_ε2_from_800_to_2500_nm": 33}, "structure": {"cell": {"a": 4.771, "c": 13.222}, "sites": [["Ca", "2b", 0, 0, 0.25], ["Ag", "2a", 0, 0, 0], ["Ag", "4f", "1/3", "2/3", 0.1363], ["In", "4f", "1/3", "2/3", 0.5893]], "relaxed_in": "r²SCAN", "starting_structure": "a calculated one from the Alexandria database"}, "ground_state": {"method": "r²SCAN", "program": "dft", "energy_above_hull_meV_per_atom": 49, "magnetic_order": "none"}, "notes_on_the_results": {"notes": ["The free electrons' plasma energy is 5.81 eV (6.0 across c and 5.4 along c). With the transitions between bands, the lowest plasmon lies at 10.02 eV, where the mean ε₁ rises through zero and ε₂, with the free electrons' part, is 1.2.", "Up to 8 eV, the mean ε₂ of the transitions between bands has a local peak of 3.8 at 5.1 eV. It is already over 1 at 0.3 eV, the lowest energy that is looked at, so no onset is given. A clear window, in which it stays under 1 just above the plasmon, is looked for only where the plasmon lies under 5 eV.", "Between 0.5 and 5 eV, a small sphere of it in water absorbs with its most prominent peak at 4.12 eV, where its cross-section for each volume is 154 μm² per μm³ and ε is −2.6 + 1.9i for the polarisation that absorbs most. The sphere's plasmon needs ε₁ near −3.5 and a small ε₂.", "From 4.58 eV to 5.03 eV, ε₁ is negative for one polarisation and positive for another. But to count as hyperbolic it has to be larger in size than ε₂ in both, and no such range is 0.05 eV wide. Within that stretch it comes nearest at 4.72 eV, where ε is −1.9 + 3.2i across c and 0.36 + 3.0i along c.", "The remaining notes are on the crystal's structure and ground state.", "Another structure of this formula, one from Alexandria in space group C2/m, lies 15 meV per atom below the crystal."]}, "run_times": {"this_property": ["r²SCAN single point with independent-particle optics (12 atoms, 324 k-points, 180 bands, k·p interpolation between the k-points): 3.6 min on 4 vCPUs (Intel Xeon)."]}}